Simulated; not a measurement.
{"formula": "Ti2WRh9", "space_group": "R3m", "property": "orbital make-up of the electronic states", "method": {"name": "r²SCAN, with Löwdin's projections of the states", "program": "our DFT code", "known_error": "In our tests on 61 crystals, our DFT code and VASP agreed within 0.05 eV on a centre and 1 point on a share nine times in ten, but another choice of orbitals often changes a share by 10 to 60% of itself, and typically moves a centre by 0.1 eV, or by 0.3 for an early metal's d and 0.7 for a metal's p."}, "notes": ["Our DFT code projects the states on free atoms' orbitals, made orthogonal by Löwdin's method, and our own script averages over energy, so counts and shares are approximate.", "A shell's centre is the mean energy of the middle 80% of its filled states, over all its element's atoms, and its marks are the means around their 10% and 90% points. Its count includes its share of the bonds, so a formally empty shell has one too.", "Energies are from the Fermi level, and states are counted down to −12 eV, or −17 for Ti 3d and W 5d. A shell may have gaps between its marks, so its centre is a mean and needn't be a level. Weight in a distant band can pull a mark far out, and the centre too.", "Densities of states are of both spins, and are converged to about 5%, except beside narrow peaks and in dips. Those at the Fermi level are averaged over about 0.1 eV, so beside a steep edge they take in its tail.", "The rest of the states lies in shells that aren't named, such as most elements' outer s, or in no orbital, as between the atoms. Most metals' empty p shells aren't projected on, so their neighbours' counts and shares take in part of that weight.", "These states are calculated without spin–orbit coupling, which would split W 5d."], "structure": {"cell": {"a": 5.428, "c": 19.728}, "sites": [["Ti", "3a", 0, 0, 0], ["Ti", "3a", 0, 0, 0.2199], ["W", "3a", 0, 0, 0.4388], ["Rh", "9b", 0.1652, 0.8348, 0.7752], ["Rh", "9b", 0.1659, 0.8341, 0.5521], ["Rh", "9b", 0.1682, 0.8318, 0.3306]], "relaxed_in": "r²SCAN", "starting_structure": "a calculated one, made by putting other elements into a structure from the Materials Project or the Crystallography Open Database and relaxing it with the learned potential PET-OMat"}, "values": {"filled_shells": {"Ti 3d": {"electrons_per_atom": 2.7, "centre_eV": -2.34, "lower_mark_eV": -5.0, "upper_mark_eV": -0.4}, "W 5d": {"electrons_per_atom": 4.8, "centre_eV": -3.27, "lower_mark_eV": -5.6, "upper_mark_eV": -0.6}, "Rh 4d": {"electrons_per_atom": 8.2, "centre_eV": -3.02, "lower_mark_eV": -5.2, "upper_mark_eV": -0.9}}, "states_at_the_fermi_level_per_eV_per_atom": 0.63, "mean_states_per_eV_per_atom_in_ranges_from_the_fermi_level": {"−1.5 to 0 eV": 1.13, "−0.3 to 0 eV": 0.8, "0 to 0.3 eV": 0.57, "0 to 1.5 eV": 0.64}, "shares_at_the_fermi_level_percent": {"Rh 4d": 68, "Ti 3d": 13, "W 5d": 6, "the rest": 13}, "states_at_the_fermi_level_per_eV_per_atom_of_its_element": {"Ti 3d": 0.49, "W 5d": 0.47, "Rh 4d": 0.58}}, "ground_state": {"method": "r²SCAN", "program": "our DFT code", "energy_above_hull_meV_per_atom": 7, "magnetic_order": "none"}, "notes_on_the_results": {"notes": ["Within 1.5 eV of the Fermi level the density of states, per eV and atom and averaged over about 0.1 eV, is highest (1.50) at −0.95 eV. Within 1.5 eV of the Fermi level it is lowest (0.45) at +0.95 eV.", "The remaining notes are on the crystal's structure and ground state.", "The crystal lies 7 meV per atom above another structure of this formula, one from Alexandria in space group P4/mmm."]}, "run_times": {"this_property": ["Our DFT code, r²SCAN single point with density of states (12 atoms, 8×8×8 k-mesh, 14×14×14 k-mesh for the density of states): 62 s on 16 vCPUs (AMD EPYC)."]}}